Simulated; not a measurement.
{"material": "amorphous Al₇₀Si₃₀ oxynitride with 50% N", "nominal_atomic_percent": {"Al": 30.17, "N": 28.45, "O": 28.45, "Si": 12.93}, "how_its_cells_were_made": "The learned potential PET-MAD-S 1.6 cooled 6 melts of about 101 atoms (starting temperature 3600 to 4100 K) at 80 to 91 K/ps, with its pressure corrected to DFT's, to 45% of their starting temperature, and then to 300 K in a few ps. VASP, in r²SCAN+rVV10 without spin, then relaxed each glass's atoms and volume at 0 K. Springs kept the hot anions from pairing. So fast a quench leaves more disorder than a real glass has, and the composition may really crystallise or unmix.", "cell": "Number 2 of 6. One cell's values scatter about the glass's.", "atoms_in_the_cell": {"Al": 31, "N": 29, "O": 29, "Si": 13}, "structure": {"method": "A learned potential's quench, last relaxed in r²SCAN+rVV10 by our DFT code.", "cubic_cell_side_angstrom": 10.367, "positions_angstrom": {"Al": [[7.89, 2.92, 10.13], [9.07, 6.83, 6.86], [9.55, 0.83, 5.56], [3.39, 10.09, 8.59], [4.72, 4.31, 0.99], [1.04, 3.55, 6.26], [2.72, 1.41, 1.92], [5.68, 1.6, 1.72], [9.21, 4.5, 8.6], [1.79, 4.89, 0.94], [8.7, 3.78, 5.41], [7.33, 7.14, 9.42], [4.45, 10.05, 3.75], [3.42, 7.24, 1.5], [6.12, 4.89, 3.82], [4.35, 7.03, 4.52], [6.43, 6.88, 1.96], [8.77, 8.9, 0.5], [0.91, 2.0, 9.79], [4.39, 6.6, 7.95], [8.23, 3.72, 2.34], [9.9, 5.75, 4.25], [1.47, 5.13, 8.85], [9.25, 6.01, 1.13], [9.08, 1.48, 8.17], [2.7, 1.66, 7.06], [6.59, 1.96, 4.74], [7.47, 0.04, 2.94], [4.99, 9.5, 6.53], [1.95, 7.59, 7.27], [9.81, 8.79, 3.24]], "N": [[1.11, 1.55, 6.05], [4.81, 10.09, 9.7], [5.27, 8.77, 4.86], [5.77, 0.95, 3.45], [3.04, 7.34, 3.23], [6.46, 10.31, 1.12], [0.13, 3.99, 4.72], [7.38, 3.58, 4.1], [7.43, 8.99, 9.04], [6.27, 6.68, 3.91], [4.91, 3.74, 9.58], [4.07, 2.48, 1.17], [9.57, 2.83, 9.36], [9.21, 10.13, 7.12], [0.23, 7.43, 4.33], [0.56, 5.99, 0.04], [5.07, 7.89, 1.32], [9.01, 10.18, 1.86], [10.16, 8.68, 9.71], [1.13, 1.14, 1.09], [7.62, 7.93, 6.33], [2.06, 2.18, 3.5], [7.86, 7.24, 0.82], [5.06, 5.08, 7.09], [0.35, 4.68, 7.51], [0.23, 0.15, 3.86], [2.04, 3.7, 9.95], [2.8, 7.07, 5.76], [2.76, 1.53, 8.91]], "O": [[4.4, 8.3, 7.67], [2.32, 8.1, 0.45], [8.07, 0.91, 4.53], [8.98, 5.4, 2.81], [7.92, 8.74, 3.68], [1.21, 4.58, 2.49], [7.14, 2.57, 1.38], [3.83, 0.36, 6.93], [8.86, 2.39, 6.51], [0.17, 7.8, 7.24], [10.25, 7.79, 1.73], [4.47, 4.8, 4.54], [2.91, 10.25, 4.53], [0.24, 0.68, 8.76], [5.39, 2.65, 5.86], [7.42, 1.29, 9.23], [8.75, 5.56, 5.66], [1.88, 9.23, 8.04], [2.67, 6.37, 8.41], [7.36, 3.97, 8.59], [8.45, 4.46, 0.65], [8.55, 6.22, 8.47], [2.93, 3.4, 6.42], [3.81, 10.21, 2.0], [3.43, 5.51, 1.09], [6.48, 10.33, 6.91], [9.77, 2.55, 2.59], [5.82, 6.22, 9.12], [5.96, 5.04, 1.99]], "Si": [[4.46, 3.96, 5.97], [1.66, 0.89, 4.54], [5.85, 4.61, 8.52], [7.69, 9.34, 7.3], [1.89, 7.35, 4.39], [4.92, 9.49, 0.93], [6.87, 8.02, 4.79], [0.8, 3.3, 3.32], [6.53, 10.33, 9.69], [10.27, 0.89, 2.2], [0.18, 9.44, 8.23], [0.77, 7.72, 0.29], [3.51, 2.77, 9.82]]}}, "density": {"method": "The volume that VASP's r²SCAN+rVV10 gave after the learned potential's quench.", "known_error": "It was 4% from the measured density (root mean square) in 45 oxide glasses and dense films.", "g_per_cm3": 3.09}, "thermal_conductivity": {"method": "Calculated by the harmonic theory of Allen and Feldman, in r²SCAN+rVV10 without spin, by our plane-wave PAW DFT code. That relaxed the cell's atoms again at its volume, to 0.003 eV/Å, and found its force constants by perturbation theory, at 500 eV and Γ. They were interpolated to 4×4×4 wavevectors, with the long-ranged forces of the Born charges. A mode's diffusivity sums its couplings to the others by the heat flux, and we gave that sum's delta function a Gaussian's standard deviation of 1.6 meV, which is four spacings of the lower half of the modes. The modes have Bose–Einstein statistics, and the structure is frozen at every temperature. Anharmonicity, the long free paths of sound waves, any electrons' heat and a film's interfaces are left out.", "known_error": "It usually reads low, and it failed its check on films. For about 55 bulk oxide glasses at room temperature, it gave a median 0.8 of the measured value, and 0.65 to 1.1 for eight in ten. About a quarter of those were measured as diffusivities, which we multiplied by our own heat capacities. For 19 oxide and nitride films the median was 0.8 too, but that range was 0.5 to 1.6, and it predicted the changes between one laboratory's films no better than assuming none. In–Zn and In–Ga–Zn oxides read 0.45 to 0.75, and no oxide of Hf or Zr could be checked. Other temperatures are nearly unchecked, and the cold values can be much lower still, as Si₃N₄'s was at 100 K.", "cautions": ["Some of these results are doubtful; see the notes after them."], "at_300_k_w_per_m_k": 1.47, "along_x_y_and_z_at_300_k_w_per_m_k": [1.53, 1.52, 1.37], "by_temperature_w_per_m_k": {"100 K": 0.55, "150 K": 0.887, "200 K": 1.15, "250 K": 1.33, "300 K": 1.47, "400 K": 1.65, "500 K": 1.76, "600 K": 1.82}, "notes_on_the_results": {"cautions": ["In this cell, halving or doubling the Gaussian changes the value at 100 K by 11%."]}}, "dielectric_response": {"method": "Perturbation theory in r²SCAN+rVV10 by our DFT code, on a shifted 2×2×2 mesh, with the ions' part from the harmonic modes at Γ. One soft mode can dominate that part in a cell.", "known_error": "These weren't themselves checked against measurements. In 356 oxide cells both constants were a median 2% above those of a method in VASP, whose static constant erred by about 25% against measured oxides. That one was 1.6 to 1.8 times too high for five of nine films with much La or Zr, and only 0.4 to 0.6 of the four highest measured constants, those of Nb₂O₅, SrTa₂O₆, LaLuO₃ and a bismuth borate.", "electronic_dielectric_constant": 3.5, "static_dielectric_constant": 10.2, "mean_born_charges_e": {"Al": 2.78, "N": -2.29, "O": -2.03, "Si": 3.02}}, "run_times": ["r²SCAN+rVV10 relaxation, perturbation theory with a field and Allen–Feldman sums in our DFT code (102 atoms): 451 s on 16 vCPUs (AMD EPYC)."]}